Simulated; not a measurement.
{"formula": "CsTl2VSe4", "space_group": "I-42m", "property": "effective masses", "method": {"name": "r²SCAN+rVV10 without spin–orbit coupling or phonons, as the bare bands' conductivity masses, averaged over each edge's carriers at 300 K", "program": "The DFT code and BoltzTraP2 26.3.1", "known_error": "In our tests against HSE06 with spin–orbit coupling, r²SCAN's mean masses were 8% off for the electrons of 12 semiconductors and 13% off for the holes of nine, which were mostly too light."}, "notes": ["A carrier's mass is the harmonic mean over directions.", "The distance to the next band is the least at one k-point, among the states within 0.1 eV of the edge.", "Spin–orbit coupling on its heavy atoms can change the masses markedly.", "Coordinates of k are in the reciprocal axes of the conventional cell.", "The remaining notes are on the crystal's structure and ground state.", "The gap in r²SCAN+rVV10 is typically 20 to 30% too narrow, by our tests."], "structure": {"cell": {"a": 7.745, "c": 8.463}, "sites": [["Cs", "2a", 0, 0, 0], ["Tl", "4c", 0, 0.5, 0], ["V", "2b", 0, 0, 0.5], ["Se", "8i", 0.174, 0.174, 0.3514]], "relaxed_in": "r²SCAN+rVV10", "starting_structure": "a calculated one from the Open Quantum Materials Database"}, "values": {"electron_mass_mₑ": 2.1, "electron_masses_by_direction_mₑ": {"in the ab plane": 1.6, "along c": 9.4}, "electron_density_of_states_mass_mₑ": 5.5, "effective_density_of_conduction_states_at_300_K_per_cm3": 3.3e+20, "conduction_bottom_at": "zone-boundary point k = (0.5, 0.5, 0)", "distance_to_the_next_conduction_band_eV": 0.0, "hole_mass_mₑ": 1.0, "hole_masses_by_direction_mₑ": {"in the ab plane": 0.91, "along c": 1.5}, "hole_density_of_states_mass_mₑ": 2.2, "effective_density_of_valence_states_at_300_K_per_cm3": 8e+19, "valence_top_at": "zone-boundary point k = (0.5, 0.5, 0)", "distance_to_the_next_valence_band_eV": 0.08}, "ground_state": {"method": "r²SCAN+rVV10", "program": "dft", "energy_above_hull_meV_per_atom": 15, "magnetic_order": "none"}, "run_times": {"this_property": ["r²SCAN+rVV10 single point with band energies, 2 runs (8 atoms, 45 k-points): 13 s (bands at 13 k-points) and 18 s (bands at 27 k-points) on 4 vCPUs (Intel Xeon).", "r²SCAN+rVV10 single point with band energies, 4 runs (8 atoms, 45 k-points): from 16 s (bands at 154 k-points) to 71 s (bands at 320 k-points) on 16 vCPUs (Intel Xeon), summing to 3.2 min.", "BoltzTraP2, band interpolation and Boltzmann transport (8 atoms, 6 bands, 420 irreducible k-points): 11 s on 4 vCPUs (AMD EPYC).", "Together these used 53 vCPU-minutes."]}}